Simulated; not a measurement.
{"step": "Ga–H + H on an anion → bare Ga + H₂, in a cell of charge +1", "site": "a dangling bond on Ga, backed by three As", "place": "1.2 Å into the In₀.₅Ga₀.₅As from interface 1, the upper (110) face of In₀.₅Ga₀.₅As under Al₂O₃", "stack": "Al₂O₃ on In₀.₅Ga₀.₅As(110)", "series": ["H that takes the H off one passivated site (at H110, a dangling bond on Ga, backed by three As) in a stack of Al₂O₃ on In₀.₅Ga₀.₅As(110), by that H", "the step X–H + H on an anion → bare X + H₂, in a cell of charge +1 (X is the site's own atom), at the dangling bonds in a stack of Al₂O₃ on In₀.₅Ga₀.₅As(110)"], "model": "The clean cell has 262 atoms and is 11.8 × 12.5 Å in the plane. It repeats 18 Å of In₀.₅Ga₀.₅As and 12 Å of amorphous Al₂O₃, with no vacuum. The cell is a periodic stack of 18 Å of In₀.₅Ga₀.₅As(110), at its own r²SCAN lattice in the plane, and 12 Å of amorphous Al₂O₃, of about 3.2 g/cm³. The alloy is ordered, with In and Ga in alternate (110) planes, and Ga in the outer ones. The channel's two faces have 8 Ga–O, 4 As–Al, 2 Ga–H and 2 As–H bonds. The film has just enough oxygen to close every shell. The learned potentials NEP89 and PET-MAD melted the film and cooled it over about 110 ps, with restraints that kept the faces' chosen bonds, the layers and a small dipole, and kept it from crystallising. It was chosen from several such quenches for a clean gap and a weak field in the channel, in r²SCAN. r²SCAN made and undid 12 defects in it, to let it settle, and relaxed its atoms and its period. A real interface has many local structures, and this is only one model. Its faces' As was allowed to bond to the film's metal but not to O, which sets a large dipole. Six As and two Ga atoms there are threefold. In HSE06 the film's bands, and probably its defects' levels with them, lie 1.5 eV lower against the channel than on a cation-terminated (001) face, and the barrier for electrons is 1.2 eV in place of 2.8. Measured barriers are nearer the latter.", "method": "Plane-wave PAW DFT in our DFT code, with waves that fade out about a cutoff of 510 eV and end at 561, the one k-point (¼, ¼, ¼) and 0.01 eV of Gaussian smearing. A model of springs sketched routes for this step, with its possible partners and the sides from which they meet. A learned potential followed those, and proposed 3 routes. The meta-GGA r²SCAN took a single point at each one's top, and relaxed the ends of each, with all atoms free in a fixed lattice. It ran a climbing-image nudged elastic band of five inner images on 1 of them. The screened hybrid HSE06 then relaxed that route's ends and band again. The values in the double range-separated hybrid HISS are single points on HSE06's structures. A charge's periodic images are removed by this study's own solution of Komsa and Pasquarello's model for layered dielectrics. A band edge is the bulk's in the same functional, lined up by the potential in its layer. Every functional's start, top and end were solved with a search for lower electronic states. This is one step at one site of one model, and another mechanism can be lower. The energies have no vibrations, tunnelling or temperature.", "known_errors": "Against 10 measured activation energies of H₂'s reaction with dangling bonds and of the H's loss, with zero-point terms, HSE06 was 0.35 eV off on average (16% of their size). That missed our marks, but beat predicting no change between like cases. The others' mean misses were: HISS 0.36 eV (17%), r²SCAN 0.39 eV (18%). At the Si and Ge of a channel, its barriers counted from H₂ in the gas were on average 0.33 eV too low (21%), and its energies to free an H atom 0.48 eV too high (18%). Some of the measured barriers count from H₂ dissolved in the oxide, which could move that first error by 0.1 eV (6%) either way. Those are all in Si, SiGe, SiC or SiO₂, and no other material's, passivant's or step's energy was checked. This stack's HSE06 barrier for holes from In₀.₅Ga₀.₅As into amorphous Al₂O₃, as a mean over its interfaces, is 1.04 eV (39%) over one laboratory's measurement. This stack's HSE06 barrier for electrons from the valence edge of In₀.₅Ga₀.₅As into amorphous Al₂O₃, as a mean over its interfaces, is 1.63 eV (48%) under the median of 2 laboratories' measurements. In 162 cases drawn at random, a wider search from another seed found a top over 0.1 eV lower in r²SCAN for 11, by up to 1.05 eV (65% of its barrier). In 124 cases, VASP's r²SCAN barrier on the same structures differed by 0.01 eV on average (0.9%). A site alone was relaxed once from the clean stack's structure, with no search for lower forms. ", "notes": ["In HSE06 and r²SCAN the program warned that an end may lie above its minimum, which would make the barrier from it too low.", "In r²SCAN another route's end, with the products placed otherwise, lies 0.27 eV under this one's, so the barrier from there is that much higher."], "conventions": "The reaction energy is the end's less the start's. Each is this route's own local minimum, with the reactants or the products side by side, and their lowest form can lie well under it. Atoms keep their numbers in the clean stack, but for added ones and the site's own H, which follow those, and z runs across the layers. Each near atom is given in one periodic image, so a bond may cross the cell's edge. An IAO charge is an atom's charge in our DFT code's intrinsic atomic orbitals. This thin cell's gap is wider than the bulk's, so it can hold a carrier on atoms that it would leave in a thick layer.", "bonds_in_HSE06": {"broken": ["Ga100–H263", "Al173–O239", "Al210–O262", "O217–H264"], "formed": ["Al168–O217", "Al238–O262", "H263–H264"]}, "barrier_eV": {"HSE06": 1.29, "HISS": 1.43, "r²SCAN": 1.16}, "reverse_barrier_eV": {"HSE06": 0.21, "HISS": 0.31, "r²SCAN": 0.15}, "reaction_energy_eV": {"HSE06": 1.07, "HISS": 1.12, "r²SCAN": 1.01}, "eV over the neutral dangling bond alone, H₂ in the gas and a hole at the valence edge of In₀.₅Ga₀.₅As": {"start": {"HSE06": -1.68, "HISS": -1.87, "r²SCAN": -1.39}, "top": {"HSE06": -0.39, "HISS": -0.43, "r²SCAN": -0.22}, "end": {"HSE06": -0.6, "HISS": -0.75, "r²SCAN": -0.37}}, "agreement_of_the_functionals": {"spread_of_the_barrier": "0.27 eV, or 21% of HSE06's barrier", "all_give_the_reaction_energy_one_sign": true}, "paths": {"HSE06": {"distance_along_it_angstrom": [0.0, 1.39, 2.53, 3.72, 5.1, 6.56, 8.09], "uncorrected_energy_eV": [0.0, 0.07, 0.34, 1.29, 1.07, 1.05, 1.09], "lengths_angstrom": {"Ga100–H263": [1.63, 1.58, 1.58, 1.9, 2.54, 2.56, 2.69], "Al168–O217": [3.47, 3.49, 3.59, 3.56, 3.45, 3.03, 2.11], "Al173–O239": [2.19, 2.18, 2.16, 2.11, 2.12, 2.21, 2.69], "Al210–O262": [2.14, 2.15, 2.13, 2.15, 2.2, 3.23, 3.31], "O217–H264": [1.01, 1.0, 0.96, 1.36, 1.84, 2.01, 2.4], "Al238–O262": [3.26, 3.28, 3.34, 3.27, 3.19, 2.01, 1.88], "H263–H264": [3.81, 3.13, 2.21, 0.9, 0.76, 0.75, 0.75]}}, "r²SCAN": {"distance_along_it_angstrom": [0.0, 1.21, 2.48, 3.69, 4.83, 6.21, 7.34], "uncorrected_energy_eV": [0.0, 0.05, 0.3, 1.17, 1.01, 1.0, 1.03], "lengths_angstrom": {"Ga100–H263": [1.62, 1.57, 1.57, 1.89, 2.39, 2.5, 2.68], "Al168–O217": [3.48, 3.5, 3.6, 3.57, 3.46, 2.97, 2.12], "Al173–O239": [2.19, 2.19, 2.17, 2.12, 2.15, 2.38, 2.71], "Al210–O262": [2.15, 2.16, 2.14, 2.15, 2.19, 3.25, 3.32], "O217–H264": [1.02, 1.01, 0.97, 1.37, 1.81, 2.01, 2.38], "Al238–O262": [3.26, 3.27, 3.34, 3.28, 3.2, 1.99, 1.89], "H263–H264": [3.82, 3.21, 2.22, 0.9, 0.76, 0.75, 0.75]}}}, "hydrogen's_vibrations_in_r²SCAN": {"moving_atoms_with_all_others_held": ["H263", "H264"], "harmonic_modes_per_cm": {"start": [617, 690, 813, 1048, 1748, 2574], "top": [350, 447, 636, 1089, 1248, 2117], "end": [234, 326, 399, 448, 527, 4229]}, "note": "The top's unstable mode needs atoms that are held here, so it isn't among these, and the top's zero-point term keeps a mode too many.", "zero_point_energy_to_add_eV": {"barrier": {"H": -0.099, "D": -0.07}, "reverse_barrier": {"H": -0.017, "D": -0.012}, "reaction_energy": {"H": -0.082, "D": -0.058}}}, "rates": {"about": "Estimates as (kT/h) exp(−barrier/kT), with any zero-point term above, and with no entropy or tunnelling. They are for atoms that already lie as at that end, so the supply of a reactant isn't in them. A barrier under 0.15 eV has none, nor has a path with no top between its ends, or an end that is held or that lies over a dip. The isotope ratio is from the harmonic partition functions of the modes above. An error of 0.1 eV is a factor of 18 at 125 °C, and of 6 at 400 °C.", "forward at 125 °C": {"log10_per_second": {"HSE06": -2.2, "HISS": -3.9, "r²SCAN": -0.5}, "spread_in_decades": 3.4, "rate_over_that_with_D_for_every_moving_H": 1.9}, "forward at 400 °C": {"log10_per_second": {"HSE06": 4.2, "HISS": 3.2, "r²SCAN": 5.2}, "spread_in_decades": 2.0, "rate_over_that_with_D_for_every_moving_H": 1.4}, "reverse at 125 °C": {"log10_per_second": {"HSE06": 10.5, "HISS": 9.2}, "spread_in_decades": 1.3, "rate_over_that_with_D_for_every_moving_H": 1.7}, "reverse at 400 °C": {"log10_per_second": {"HSE06": 11.7, "HISS": 11.0}, "spread_in_decades": 0.7, "rate_over_that_with_D_for_every_moving_H": 1.5}}, "electrons_in_HSE06": {"gap of In₀.₅Ga₀.₅As, eV": 0.52, "start": {"iao_charges": {"H263": -0.18, "H264": 0.34, "Ga100": 0.14, "O217": -0.8}}, "top": {"iao_charges": {"H263": -0.17, "H264": 0.24, "Ga100": 0.2, "O217": -0.88}}, "end": {"iao_charges": {"H263": -0.03, "H264": 0.05, "Ga100": 0.21, "O217": -0.92}, "localised orbitals over the valence edge of In₀.₅Ga₀.₅As": [{"eV": 1.46, "spin": "both", "filling": 0.0, "largest_shares": {"Ga100": 0.17, "In90": 0.03, "Ga78": 0.03, "H263": 0.03}}]}}, "ends_in_HSE06": {"start": [{"atom": "H263", "bonds_angstrom": {"Ga100": 1.631}}, {"atom": "H264", "bonds_angstrom": {"O217": 1.008}}, {"atom": "Ga100", "bonds_angstrom": {"H263": 1.631, "As102": 2.437, "As89": 2.46, "As99": 2.549}, "bond_angles_degrees": [94.3, 103.9, 107.6, 107.7, 109.1, 132.3]}, {"atom": "O217", "bonds_angstrom": {"H264": 1.008, "Al125": 1.763, "Al210": 1.807}, "bond_angles_degrees": [105.4, 107.9, 116.8]}], "end": [{"atom": "H263", "bonds_angstrom": {"H264": 0.752}}, {"atom": "H264", "bonds_angstrom": {"H263": 0.752}}, {"atom": "Ga100", "bonds_angstrom": {"As102": 2.387, "As89": 2.395, "As99": 2.487}, "bond_angles_degrees": [105.5, 118.2, 135.5]}, {"atom": "O217", "bonds_angstrom": {"Al210": 1.707, "Al125": 1.712, "Al168": 2.108}, "bond_angles_degrees": [89.0, 118.3, 125.1]}]}, "near_atoms_in_HSE06_angstrom": {"start": {"H264": [1.51, 0.41, 0.4], "H263": [-1.34, -2.08, -0.03], "O217": [0.85, 0.54, 1.15], "Al210": [0.32, -0.94, 2.04], "O244": [-1.47, -0.34, 2.02], "O109": [-1.4, 2.35, 0.63], "Ga100": [-2.07, -1.78, -1.46], "O203": [0.45, -2.53, 1.26], "Al153": [-2.53, 0.95, 1.12], "Al125": [1.6, 1.58, 2.36], "As105": [3.04, 0.63, -0.95], "In94": [1.3, 0.66, -2.95], "O262": [2.44, -1.26, 1.98], "As99": [-3.22, 0.49, -1.28], "As89": [-0.36, -1.45, -3.19], "O192": [0.59, 1.16, 3.69], "O246": [1.27, 3.24, 2.11], "Al163": [2.27, -2.95, 1.51], "Al172": [-2.78, -1.49, 2.33], "O241": [0.33, -1.41, 3.81], "Al204": [-0.9, -3.64, 1.16], "O199": [3.26, 1.28, 2.85], "O124": [-2.37, -3.2, 2.13], "As102": [-3.78, -3.49, -1.15], "Al168": [3.64, -0.48, 2.94], "O111": [-1.26, -4.98, 0.05], "O227": [3.13, -1.05, 4.51], "Al173": [3.99, 2.35, 4.07], "O239": [2.07, 2.95, 4.94], "Al238": [5.42, -2.47, 1.47]}, "top, those over 0.1 Å from the start": {"H264": [0.0, 0.0, 0.0], "H263": [-0.52, -0.46, -0.58], "O217": [0.67, 0.41, 1.11], "Al210": [0.23, -1.0, 2.04], "O244": [-1.58, -0.44, 2.01], "Ga100": [-1.82, -1.25, -1.71], "O203": [0.3, -2.6, 1.22], "Al125": [1.54, 1.42, 2.2], "As105": [3.03, 0.8, -0.75], "In94": [1.46, 0.86, -2.89], "O262": [2.35, -1.34, 2.01], "As99": [-3.31, 0.68, -1.3], "As89": [-0.15, -1.22, -3.43], "O246": [1.25, 3.12, 2.11], "Al172": [-2.88, -1.58, 2.32], "O241": [0.26, -1.5, 3.81], "Al204": [-0.92, -3.81, 1.34], "O199": [3.21, 1.2, 2.82], "O124": [-2.42, -3.3, 2.16], "As102": [-3.31, -3.09, -1.05], "O111": [-1.23, -5.05, 0.12], "Al173": [3.89, 2.28, 4.06]}, "end, those over 0.1 Å from the start": {"H264": [0.45, 0.05, -0.26], "H263": [-0.26, -0.12, -0.46], "O217": [1.53, -0.05, 1.88], "Al210": [0.14, -1.02, 2.13], "O244": [-1.52, -0.4, 1.93], "Ga100": [-2.06, -1.48, -1.92], "Al125": [1.59, 1.49, 2.61], "As105": [3.02, 0.75, -0.81], "In94": [1.49, 0.81, -2.96], "O262": [3.31, -1.67, 1.42], "As99": [-3.26, 0.61, -1.31], "As89": [-0.16, -1.31, -3.36], "O192": [0.37, 1.17, 3.81], "O246": [1.2, 3.1, 2.15], "Al163": [2.35, -3.12, 1.41], "Al172": [-2.87, -1.54, 2.31], "O241": [0.18, -1.51, 3.88], "Al204": [-0.87, -3.77, 1.33], "O199": [3.32, 1.35, 2.89], "As102": [-3.43, -3.26, -1.1], "Al168": [3.45, -0.46, 2.66], "O111": [-1.19, -5.01, 0.1], "O227": [2.96, -1.06, 4.29], "Al173": [4.24, 2.25, 4.03], "O239": [1.87, 2.89, 5.13], "Al238": [5.05, -2.37, 1.54]}}, "other_routes_in_r²SCAN": ["Its start relaxed to the end's bonds, or most of the way."], "run_times": ["r²SCAN relaxation in our DFT code (262 atoms): 150 s on 16 vCPUs (AMD EPYC).", "r²SCAN single point with a search for lower states in our DFT code, 5 runs (261 to 263 atoms): 126 to 332 s each on 32 vCPUs (AMD EPYC, Intel Xeon).", "sketches of the reaction's routes from a model of springs: 4 s on 2 vCPUs (AMD EPYC).", "searches for saddles and their ends with a learned potential, and not DFT (263 atoms): 32 s on one shared H100.", "r²SCAN single point in our DFT code, 3 runs (263 atoms): 98 to 115 s each on 16 vCPUs (Intel Xeon).", "r²SCAN relaxation of a reaction's end in our DFT code, 6 runs (263 atoms): 230 to 704 s each on 16 vCPUs (AMD EPYC, Intel Xeon, Intel Xeon 6975P-C).", "r²SCAN elastic band in our DFT code (263 atoms): 1,859 s on 32 vCPUs (Intel Xeon).", "r²SCAN relaxation of a reaction's end in our DFT code (261 atoms): 275 s on 32 vCPUs (AMD EPYC).", "HSE06 relaxation in our DFT code (262 atoms): 30 s on one H200.", "HSE06 single point with a search for lower states in our DFT code (262 atoms): 59 s on one H200.", "HSE06 relaxation of a reaction's end in our DFT code, 2 runs (263 atoms): 416 to 433 s each on 32 vCPUs (AMD EPYC, Intel Xeon).", "HSE06 elastic band in our DFT code (263 atoms): 10,825 s on 60 vCPUs (Intel Xeon).", "HSE06 single point with a search for lower states in our DFT code, 4 runs (261 to 263 atoms): 55 to 60 s each on one H100.", "HSE06 relaxation of a reaction's end in our DFT code (261 atoms): 37 s on one H100.", "HISS single point with a search for lower states in our DFT code, 5 runs (261 to 263 atoms): 71 to 85 s each on one H100.", "r²SCAN displacements of hydrogen in our DFT code, 3 runs (263 atoms): 595 to 1,033 s each on 16 vCPUs (AMD EPYC, Intel Xeon)."]}